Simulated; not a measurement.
{"formula": "Li4Br3Cl", "space_group": "Pmn2_1", "property": "Bader charges", "method": {"name": "r²SCAN, with Bader's analysis of the density", "program": "our DFT code", "known_error": "In our tests on over 100 crystals, our DFT code's and VASP's mean charges of an element differed by 0.01 e in the median, and by about 0.3 e at most, in perchlorates, where our DFT code's match a calculation with all the electrons."}, "notes": ["A Bader charge is not an oxidation state: in a salt it's usually smaller, and in an alloy it also counts how the atoms share the space.", "Our own script averages the atoms' charges, and gives any maximum of the density on a bond between two like atoms of a non-metal or metalloid to those atoms.", "The remaining notes are on the crystal's structure and ground state.", "The gap of a halide in r²SCAN is typically 25 to 35% too narrow, by our tests."], "structure": {"cell": {"a": 8.177, "b": 7.087, "c": 6.575}, "sites": [["Li", "2a", 0, 0.1496, 0], ["Li", "2a", 0, 0.829, 0.4755], ["Li", "4b", 0.2404, 0.6728, 0.0009], ["Br", "2a", 0, 0.1611, 0.6142], ["Br", "4b", 0.2492, 0.3318, 0.1149], ["Cl", "2a", 0, 0.8311, 0.1144]], "relaxed_in": "r²SCAN", "starting_structure": "a calculated one from the Alexandria database"}, "values": {"mean_charges_e": {"Li": 0.9, "Br": -0.89, "Cl": -0.92}, "mean_basin_volumes_Å3": {"Li": 3.8, "Br": 45.1, "Cl": 38.9}}, "ground_state": {"method": "r²SCAN", "program": "our DFT code", "energy_above_hull_meV_per_atom": 2, "magnetic_order": "none"}, "run_times": {"this_property": ["Our DFT code, r²SCAN single point with Bader charges (16 atoms, 120 k-points): 30 s on 4 vCPUs (Intel Xeon)."]}}